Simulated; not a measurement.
{"formula": "MgHg3Te4", "space_group": "P-43m", "property": "dielectric response", "method": {"name": "r²SCAN perturbation theory for the field, and r²SCAN+rVV10 finite displacements for the vibrations, at 0 K", "program": "dft", "known_error": "In our tests against measurements, in r²SCAN, electronic permittivities of main-group and closed-shell compounds were typically 4% too high (65 crystals), and static ones under 20 were 4% off (85, mostly measured at room temperature)."}, "notes": ["In our tests on crystals that have gaps under 1.5 eV and no Pb or Bi, the electronic permittivity was up to 40% off.", "The indices and the reflectance, at normal incidence, hold well below the gap and above the vibrations, and the polarisability is by Clausius and Mossotti's relation.", "Tensors have x along a and y in the plane of a and b, and a Born tensor is that of the atom at its site's listed position, with a row for each direction of the field.", "The listed frequencies are harmonic, at Γ and transverse, with each degenerate set given once. Stability away from Γ wasn't calculated.", "The static permittivity is for a cell that keeps its shape, so it leaves out any part from a piezoelectric strain.", "The remaining notes are on the crystal's structure and ground state.", "The ground state's two gaps alone don't show whether spin–orbit coupling has inverted the bands.", "With spin–orbit coupling a gap in r²SCAN+rVV10 is usually too narrow, unless the bands are inverted, so it needn't be nearer the real one than the gap without."], "caution": "Some of these results are doubtful; see the notes after them.", "structure": {"cell": {"a": 6.504}, "sites": [["Mg", "1a", 0, 0, 0], ["Hg", "3c", 0, 0.5, 0.5], ["Te", "4e", 0.2473, 0.2473, 0.2473]], "relaxed_in": "r²SCAN+rVV10", "starting_structure": "a calculated one, made by putting other elements into a structure from the Materials Project or the Crystallography Open Database and relaxing it with the learned potential PET-OMat"}, "values": {"static_permittivity": 18.0, "electronic_permittivity": 10.7, "ionic_permittivity": 7.28, "refractive_index": 3.27, "principal_refractive_indices": [3.27, 3.27, 3.27], "birefringence": 0.0, "reflectance_below_the_gap": 0.283, "electronic_polarisability_Å3_per_formula_unit": 50.2, "static_permittivity_tensor": [[18.0, 0, 0], [0, 18.0, 0], [0, 0, 18.0]], "electronic_permittivity_tensor": [[10.7, 0, 0], [0, 10.7, 0], [0, 0, 10.7]], "born_charges_e": [{"site": "Mg", "mean": 1.84}, {"site": "Hg", "mean": 2.87, "tensor": [[3.08, 0, 0], [0, 2.77, 0], [0, 0, 2.77]]}, {"site": "Te", "mean": -2.62, "tensor": [[-2.62, 0.14, 0.14], [0.14, -2.62, 0.14], [0.14, 0.14, -2.62]]}], "infrared_active_frequencies_cm-1": [27, 100, 120, 249], "permittivity_that_each_adds": [2.51, 2.39, 1.84, 0.54], "other_optical_frequencies_cm-1": [10, 127, 129, 133], "highest_polar_longitudinal_frequency_cm-1": 256}, "ground_state": {"method": "r²SCAN+rVV10", "program": "dft", "energy_above_hull_meV_per_atom": 13, "magnetic_order": "none"}, "notes_on_the_results": {"notes": ["The least direct gap is only 0.37 eV in r²SCAN, whose gaps are usually too narrow, so the electronic permittivity and the figures that follow from it may be too large. In our tests r²SCAN's ε∞ was 7% above measurement in GaAs, but 29% in Cu₂O, whose band edge has d states.", "Of the 7.28 that the ions add to the mean permittivity, 2.51 comes from the vibration at 27 cm⁻¹ (kinetic energy 52% Hg and 40% Te), 2.39 from that at 100 cm⁻¹ (66% Hg and 32% Te) and 1.84 from that at 120 cm⁻¹ (71% Te and 28% Hg). The polar vibrations' mean frequency, weighted by what each adds and taken over inverse squares, is 44 cm⁻¹.", "The lowest optical vibration's kinetic energy is 78% Hg and 22% Te, and the highest one's 88% Mg and 12% Te.", "The lowest frequency is too near zero to tell whether the crystal would distort, since for such a vibration a real one under 20 cm⁻¹ can't be told from an imaginary one.", "Spin–orbit coupling more than halves the gap in r²SCAN+rVV10, so these values, which leave it out, may be far off.", "The remaining notes are on the crystal's structure and ground state.", "In r²SCAN+rVV10, a gap as narrow as this crystal's is often half the real one, or less."]}, "run_times": {"this_property": ["r²SCAN+rVV10 finite-difference Γ-point phonons with their ground state (8 atoms, 128 k-points): 2.8 min on 4 vCPUs (Intel Xeon Platinum 8488C).", "r²SCAN DFPT permittivity and Born charges with their ground state (8 atoms, 128 k-points, 128-point k-mesh for the density and further k-points of its own for the field's response): 3.0 min on 4 vCPUs (Intel Xeon Platinum 8488C).", "Together these used 23 vCPU-minutes."]}}